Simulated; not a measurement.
{"formula": "Gd2Ti2O7", "space_group": "Fd-3m", "property": "surface energy and band edges", "of": {"face": "(1 1 1)", "terminations": ["3 O, with GdTi3 at 0.46 Å beneath it as cut", "3 O, with O at 0.28 Å beneath it as cut"]}, "method": {"name": "r²SCAN on a slab", "program": "dft"}, "notes": ["The cut breaks 8.9 Gd–O (2.20 to 2.51 Å) and 6.7 Ti–O (1.96 Å) bonds per nm², for the two new faces together.", "The slab's two sides differ, so its energy and stress are their means, and any pair of numbers is in the order of the terminations.", "The slab is bare and stoichiometric. A learned potential (PET-OMat, with Tb for Gd) chose its cut.", "The remaining notes are on the crystal's structure and ground state.", "In a wide-gap oxide of Ti, V, Nb, Ta, Mo or W, the gap in r²SCAN is typically 0 to 15% below the measured edge of absorption, by our tests.", "r²SCAN can choose the wrong magnetic order, or give one to a crystal that really has none."], "caution": "Some of these results are doubtful; see the notes after them.", "structure": {"origin_choice": 2, "cell": {"a": 10.178}, "sites": [["Gd", "16c", 0, 0, 0], ["Ti", "16d", 0.5, 0.5, 0.5], ["O", "8a", 0.125, 0.125, 0.125], ["O", "48f", 0.4225, 0.125, 0.125]], "relaxed_in": "r²SCAN", "starting_structure": "a calculated one from the Materials Project", "slab": {"atoms": 66, "thickness_A": 17.6, "surface_cell": {"a": 7.2, "b": 7.2, "gamma": 120.0}}}, "values": {"mean_surface_energy_J_per_m2": null, "ionisation_energy_eV": null, "electron_affinity_eV": null}, "ground_state": {"method": "r²SCAN", "program": "dft", "energy_above_hull_meV_per_atom": 0, "magnetic_order": "antiferromagnetic"}, "notes_on_the_results": {"notes": ["As cut, the slab has an electric field inside, from a polar cut or from charge that passes between its sides, and it wasn't relaxed. Another termination of this face needn't have one. Such a field tilts a slab's levels, and makes its energy depend on its thickness. So its figures are unreliable, and none is given as a value.", "The remaining notes are on the crystal's structure and ground state.", "Learned potentials relaxed some other structures of this formula and put them higher, and DFT didn't calculate them, so one may still be lower."], "on_the_method": {"known_error": "None applies, since it gives no value."}}, "run_times": {"this_property": ["The learned potential PET-OMat, first guess at the structure, which DFT may not use (22 atoms): 10 s on 4 vCPUs (AMD EPYC).", "The learned potential PET-OMat, screening and relaxations of candidate slabs, 5 runs: from 2.2 min (at most 96 atoms, 1 face) to 8.7 min (at most 200 atoms, 4 faces) on 16 vCPUs, summing to 20 min.", "r²SCAN single point, 11 runs (spin-polarised): from 1.8 min (66 atoms, 4 k-points, cell with vacuum) to 17 min (66 atoms, 9 k-points, cell with vacuum) on 16 vCPUs (AMD EPYC), summing to 86 min.", "r²SCAN single point, 3 runs (22 atoms, spin-polarised): from 28 s to 59 s (both of those: 45 k-points) on 4 vCPUs (AMD EPYC), summing to 2.0 min.", "r²SCAN single point, 4 runs (spin-polarised, cell with vacuum): from 47 min (176 atoms, 9 k-points) to 3.6 h (110 atoms, 48 k-points) on 32 vCPUs (AMD EPYC), summing to 6.7 h.", "r²SCAN relaxation in a fixed cell, 2 runs (6 k-points, spin-polarised, cell with vacuum): 11 min (66 atoms, 7 steps) and 1.8 h (110 atoms, 13 steps) on 16 vCPUs.", "r²SCAN single point with band energies (110 atoms, 6 k-points, bands at 17 k-points, spin-polarised, cell with vacuum): 28 min on 16 vCPUs (AMD EPYC).", "r²SCAN single point with band energies (22 atoms, 3×3×3 k-mesh, bands at 1 k-point, spin-polarised): 26 s on 4 vCPUs (AMD EPYC).", "HSE06 single point with band energies (22 atoms, 3×3×3 k-mesh, bands at 5 k-points, spin-polarised): 2.9 min on 16 vCPUs (Intel Xeon).", "HSE06 single point (66 atoms, 4 k-points, spin-polarised, cell with vacuum): 54 min on 32 vCPUs (Intel Xeon).", "r²SCAN single point, with its SCF unconverged (176 atoms, 9 k-points, spin-polarised, cell with vacuum): 71 min on 32 vCPUs (AMD EPYC).", "r²SCAN single point, out of memory (176 atoms, 9 k-points, spin-polarised, cell with vacuum): 2 s on 32 vCPUs (AMD EPYC).", "r²SCAN single point, out of memory, 2 runs (176 atoms, 32 k-points, spin-polarised, cell with vacuum): 16 to 26 s each on 16 vCPUs (AMD EPYC).", "Together these used 349 vCPU-hours.", "These runs were for 6 cuts of its faces together."]}}